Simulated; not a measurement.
{"formula": "Ti2CoCu", "space_group": "P4/mmm", "property": "Bader charges", "method": {"name": "r²SCAN, with Bader's analysis of the density", "program": "our DFT code", "known_error": "In our tests on over 100 crystals, our DFT code's and VASP's mean charges of an element differed by 0.01 e in the median, and by about 0.3 e at most, in perchlorates, where our DFT code's match a calculation with all the electrons."}, "notes": ["A Bader charge is not an oxidation state: in a salt it's usually smaller, and in an alloy it also counts how the atoms share the space.", "Our own script averages the atoms' charges, and gives any maximum of the density on a bond between two like atoms of a non-metal or metalloid to those atoms.", "Electrons between the atoms, as in an electride, count as an atom's unless the density has a maximum there.", "The remaining notes are on the crystal's structure and ground state.", "r²SCAN puts the magnetic metals Cr, Fe and Co too low in energy beside many of their compounds, so one that has been made can seem unstable, most of all where that element is among its competing phases.", "r²SCAN can give a metal moments that are too large, or that the real one lacks, and can choose the wrong order."], "structure": {"cell": {"a": 3.028, "c": 6.061}, "sites": [["Ti", "2g", 0, 0, 0.2436], ["Co", "1c", 0.5, 0.5, 0], ["Cu", "1d", 0.5, 0.5, 0.5]], "relaxed_in": "r²SCAN", "starting_structure": "a calculated one from the Alexandria database"}, "values": {"mean_charges_e": {"Ti": 1.29, "Co": -1.34, "Cu": -1.23}, "mean_basin_volumes_Å3": {"Ti": 10.5, "Co": 17.4, "Cu": 17.3}}, "ground_state": {"method": "r²SCAN", "program": "our DFT code", "energy_above_hull_meV_per_atom": 51, "magnetic_order": "ferrimagnetic"}, "run_times": {"this_property": ["Our DFT code, r²SCAN single point with Bader charges (4 atoms, 3,872 k-points, spin-polarised): 81 s on 4 vCPUs (AMD EPYC)."]}}